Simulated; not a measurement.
{"formula": "NaIrCl4", "space_group": "C2/m", "property": "Bader charges", "method": {"name": "r²SCAN+rVV10, with Bader's analysis of the density", "program": "our DFT code", "known_error": "In our tests on over 100 crystals, our DFT code's and VASP's mean charges of an element differed by 0.01 e in the median, and by about 0.3 e at most, in perchlorates, where our DFT code's match a calculation with all the electrons."}, "notes": ["Sites are numbered by element in the order of the structure's list, and are given only where an element's atoms differ by 0.05 e or more.", "A Bader charge is not an oxidation state: in a salt it's usually smaller, and in an alloy it also counts how the atoms share the space.", "Our own script averages the atoms' charges, and gives any maximum of the density on a bond between two like atoms of a non-metal or metalloid to those atoms.", "The values leave out spin–orbit coupling.", "The remaining notes are on the crystal's structure and ground state.", "In our tests on compounds of Rh, Ir, Pd, Pt or Au with oxygen or a halogen, the gap in r²SCAN+rVV10 was typically 30 to 50% narrower than HSE06's, which may itself be too wide."], "structure": {"cell": {"a": 11.065, "b": 3.595, "c": 6.85, "beta": 103.01}, "sites": [["Na", "2a", 0, 0, 0], ["Ir", "2d", 0, 0.5, 0.5], ["Cl", "4i", 0.1179, 0, 0.4157], ["Cl", "4i", 0.3734, 0, 0.1728]], "relaxed_in": "r²SCAN+rVV10", "starting_structure": "a calculated one from the Alexandria database"}, "values": {"mean_charges_e": {"Na": 0.87, "Ir": 1.03, "Cl": -0.48}, "charges_of_unlike_sites_e": {"Cl1": -0.38, "Cl2": -0.57}, "mean_basin_volumes_Å3": {"Na": 9.1, "Ir": 15.3, "Cl": 27.0}}, "ground_state": {"method": "r²SCAN+rVV10", "program": "our DFT code", "energy_above_hull_meV_per_atom": 48, "magnetic_order": "none"}, "run_times": {"this_property": ["Our DFT code, r²SCAN+rVV10 single point with Bader charges (6 atoms, 384 k-points): 10 s on 4 vCPUs (AMD EPYC)."]}}